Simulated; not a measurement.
{"formula": "ScZrZn2", "space_group": "Cmcm", "property": "electric field gradients and quadrupole couplings", "method": {"name": "r²SCAN", "program": "dft", "known_error": "In our tests on 74 crystals, none a known magnet or with a U, 83 quadrupole couplings lay typically 10% from the measured ones, but small ones can be far off, and in four salts with nearly degenerate d orbitals Fe's Mössbauer splittings were mostly 1.6 to 3 times too large."}, "notes": ["The gradients are for atoms at rest. Vzz is the tensor's principal value of largest size. A coupling is the size of eQVzz/h, for the isotope's tabulated quadrupole moment Q (Stone, IAEA, INDC(NDS)-0833, 2021).", "The gradients are those of the magnetic state, whose order, uneven filling of the orbitals or slight distortion can give a site a gradient or an asymmetry that the structure's symmetry forbids. Where it makes a site's atoms differ, the largest is given. An NQR line leaves out the hyperfine field of that order, which would split it."], "caution": "Some of these results are doubtful; see the notes after them.", "structure": {"cell": {"a": 6.674, "b": 9.411, "c": 4.688}, "sites": [["Sc", "4c", 0, 0.1255, 0.25], ["Zr", "4c", 0, 0.6235, 0.25], ["Zn", "8g", 0.2448, 0.8747, 0.25]], "relaxed_in": "r²SCAN", "starting_structure": "a calculated one from the Open Quantum Materials Database"}, "values": {"sites": {"Sc": {"Vzz_1e21_V_per_m2": 0.95, "asymmetry": 0.7, "Vzz_axis": "along b", "isotope": "45Sc", "quadrupole_coupling_size_MHz": 5.05, "highest_NQR_line_MHz": 1.03}, "Zr": {"Vzz_1e21_V_per_m2": -2.18, "asymmetry": 0.02, "isotope": "91Zr", "quadrupole_coupling_size_MHz": 9.26, "highest_NQR_line_MHz": 2.78}, "Zn": {"Vzz_1e21_V_per_m2": -1.17, "asymmetry": 0.64, "isotope": "67Zn", "quadrupole_coupling_size_MHz": 3.44, "highest_NQR_line_MHz": 0.966}}}, "ground_state": {"method": "r²SCAN", "program": "dft", "energy_above_hull_meV_per_atom": 16, "magnetic_order": "antiferromagnetic", "kind_of_order_is_decided_in_this_method": false}, "notes_on_the_results": {"notes": ["At Zr and Zn, a coarser mesh of k-points may change the gradient by up to a quarter, or by 0.04 × 10²¹ V/m² where it is small.", "The remaining notes are on the crystal's structure and ground state.", "Another structure of this formula, one from Alexandria in space group P4/mmm, lies 8 meV per atom below the crystal.", "The magnetic order is undecided, since the lowest states are too close to rank with confidence. Only some starts reach its moments, and DFT often gives such a metal moments that the real one lacks, so this one's may not be real."]}, "run_times": {"this_property": ["r²SCAN single point with electric field gradients, 2 runs (16 atoms, spin-polarised): 56 s (320 k-points) and 71 s (630 k-points) on 16 vCPUs."]}}